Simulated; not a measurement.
{"formula": "Hf5Rh4Pd", "space_group": "P4/mmm", "property": "plasma frequency and Fermi velocity", "method": {"name": "r²SCAN", "program": "The DFT code and BoltzTraP2 26.3.1", "known_error": "In our tests on 28 metals, its plasma frequencies missed the measured ones by 13% in the median and were mostly too high, most of all in the magnets Fe and FeSn, at 1.7 and 2.6 times the measured."}, "notes": ["BoltzTraP2 interpolated the bands from 5046 irreducible k-points. The sums over the Fermi surface are at 300 K, without spin–orbit coupling. The plasma frequency is Drude's, unscreened. All electrons are taken to have one mean free path λ, which isn't calculated. Correlations that make electrons heavier are left out."], "structure": {"cell": {"a": 3.266, "c": 16.33}, "sites": [["Hf", "1a", 0, 0, 0], ["Hf", "2g", 0, 0, 0.1972], ["Hf", "2g", 0, 0, 0.3952], ["Rh", "2h", 0.5, 0.5, 0.0972], ["Rh", "2h", 0.5, 0.5, 0.2936], ["Pd", "1d", 0.5, 0.5, 0.5]], "relaxed_in": "r²SCAN", "starting_structure": "a calculated one from the Alexandria database"}, "values": {"plasma_frequency_eV": 5.74, "rms_fermi_velocity_1e5_m_per_s": 5.55, "resistivity_times_mean_free_path_1e-16_ohm_m2": 8.55, "lowest_plasma_frequency_eV": 3.53, "highest_plasma_frequency_eV": 6.57, "resistivity_times_mean_free_path_along_best_axis_1e-16_ohm_m2": 6.62, "resistivity_times_mean_free_path_along_worst_axis_1e-16_ohm_m2": 20.5}, "ground_state": {"method": "r²SCAN", "program": "dft", "energy_above_hull_meV_per_atom": 68, "magnetic_order": "none"}, "notes_on_the_results": {"notes": ["The plasma frequency is 6.57 eV in the ab plane and 3.53 along c, with a root mean square of 5.74. On their own k-mesh, these sums have 0.71 states per eV and atom at the Fermi level.", "The resistivity times λ is 6.62 × 10⁻¹⁶ Ω m² in the ab plane and 20.5 along c, with a harmonic mean of 8.55."]}, "run_times": {"this_property": ["r²SCAN single point with band energies (10 atoms, 288 k-points, bands at 56 k-points): 40 s on 4 vCPUs (Intel Xeon).", "r²SCAN single point with band energies, 15 runs (10 atoms, 288 k-points): from 17 s (bands at 128 k-points) to 82 s (bands at 1,009 k-points) on 16 vCPUs, summing to 12 min.", "BoltzTraP2, band interpolation and Boltzmann transport, 5 runs (10 atoms, 10 bands): from 7 s (56 irreducible k-points) to 37 s (1,890 irreducible k-points) on 4 vCPUs (AMD EPYC), summing to 72 s.", "BoltzTraP2, band interpolation and Boltzmann transport (10 atoms, 10 bands, 5,046 irreducible k-points): 2.0 min on 32 vCPUs (AMD EPYC).", "Together these used 4.3 vCPU-hours."]}}